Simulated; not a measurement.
{"formula": "Li4Ta3NbO12", "space_group": "R3", "property": "core-level binding energy in X-ray photoemission", "of": {"line": "O 1s"}, "method": {"name": "HSE06 without the valence electrons' spin–orbit coupling, with a core electron taken out of one atom in a supercell of 80 atoms, and the valence electrons relaxed (ΔSCF)", "program": "dft", "known_error": "In our tests without moments, this calculation in HSE06 missed 25 measured lines of B to Ti by 0.45 eV on average, mostly on the low side."}, "notes": ["The hole leaves the supercell charged. The DFT code adds 0.47 eV for its periodic images, with the electrons' permittivity of 4.7 that it gives in r²SCAN.", "Counted from the valence band's top, an energy tells as much of that top as of the atom's charge, and a spectrum that is counted from the Fermi level would lie higher.", "The sites of O are numbered as the structure lists them, and a value without a site is the mean over its atoms.", "The energies are the calculation's own, with no measured line to set their scale. In the supercell, the DFT code's search for a lower state of the electrons was off. Satellites, vibrations and surfaces are left out.", "The remaining notes are on the crystal's structure and ground state.", "In a wide-gap oxide of Ti, V, Nb, Ta, Mo or W, the gap in r²SCAN is typically 0 to 15% below the measured edge of absorption, by our tests."], "structure": {"cell": {"a": 5.136, "c": 27.638}, "sites": [["Li", "3a", 0, 0, 0], ["Li", "3a", 0, 0, 0.2489], ["Li", "3a", 0, 0, 0.4987], ["Li", "3a", 0, 0, 0.7482], ["Ta", "3a", 0, 0, 0.1405], ["Ta", "3a", 0, 0, 0.3905], ["Ta", "3a", 0, 0, 0.8904], ["Nb", "3a", 0, 0, 0.6402], ["O", "9b", 0.0459, 0.7025, 0.3567], ["O", "9b", 0.0469, 0.3439, 0.1067], ["O", "9b", 0.0469, 0.3436, 0.6066], ["O", "9b", 0.0471, 0.703, 0.8567]], "relaxed_in": "r²SCAN", "starting_structure": "an ordered model of a disordered alloy, made by putting other elements into a structure from the Materials Project or the Crystallography Open Database and relaxing it with the learned potential PET-OMat"}, "values": {"binding_energy_from_the_valence_band_top_eV": 526.23, "binding_energy_from_the_valence_band_top_by_site_eV": {"O1": 526.14, "O2": 526.24, "O3": 526.24, "O4": 526.28}, "counted_from": "the valence band's top"}, "ground_state": {"method": "r²SCAN", "program": "dft", "energy_above_hull_meV_per_atom": 1, "magnetic_order": "none"}, "notes_on_the_results": {"notes": ["The same calculation in plain r²SCAN gives a mean of 527.62 eV. Part of that difference is the core's own, and alike in all of the element's crystals."]}, "run_times": {"this_property": ["HSE06 single point (20 atoms, 36 k-points): 23 s on 16 vCPUs (AMD EPYC).", "r²SCAN DFPT permittivity and Born charges with their ground state (20 atoms, 49 k-points, further k-points of its own for the field's response): 15 s on 16 vCPUs (AMD EPYC).", "pydefect, image-charge correction: 1 s on 4 vCPUs (AMD EPYC).", "HSE06 ΔSCF core-level binding energy from a ground state and a spin-polarised core-hole run, 4 runs (80 atoms, 9 k-points): 16 to 21 min each on 32 vCPUs (AMD EPYC), summing to 74 min.", "r²SCAN single point (20 atoms, 36 k-points): 9 s on 4 vCPUs (AMD EPYC).", "r²SCAN ΔSCF core-level binding energy from a ground state and a spin-polarised core-hole run, 4 runs (80 atoms, 9 k-points): 82 to 92 s each on 16 vCPUs (AMD EPYC), summing to 5.9 min.", "Together these used 41 vCPU-hours."]}}